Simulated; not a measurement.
{"series": "Splitting the dimer of B(OiPr)Z2, in the gas", "what_changes": "the ligand Z", "about": "These values are gathered from the members' own records, and the series may have further members that aren't given here. A pair of members is compared in the methods that have both. The methods disagree on it if two put it in opposite orders, each by more than any stated margin, and it's otherwise too close to tell if one is within that margin. Signs are counted likewise. A percentage is null where the mean size is within the margin. Agreement between methods doesn't show that they're right.", "quantities": [{"quantity": "the reaction's enthalpy at 298 K, in kJ/mol", "methods_and_checks": ["Single points, in Gaussian bases, on PBE0-D3(BJ) structures, with shared vibrational and spin–orbit terms. CCSD(T) is in a triple-zeta basis, with MP2's correction to quadruple zeta. A member may never have been made. The check that follows covers only the members that are marked as within it. On 20 measured enthalpies of splitting dimers (halides of Li, Na, K, Al, Ga, In, Sn and Fe, and Al2Me6), ωB97M-V is off by a mean of 5 kJ/mol (3.1%), and passes the marks that were set beforehand."], "members": [{"member": "BH2(OiPr) (Z = H)", "note": "The dimer is bridged by 2 OiPr.", "ωB97M-V": 51.4, "PBE0-D3(BJ)": 55.1, "r²SCAN-D4": 51.6, "ωB97M(2)": 49.1, "CCSD(T)": 51.2}, {"member": "BMe2(OiPr) (Z = Me)", "note": "The lowest dimer found is a loose pair, with no bonded bridge.", "ωB97M-V": 19.2, "PBE0-D3(BJ)": 17.7, "r²SCAN-D4": 16.9, "ωB97M(2)": 16.3, "CCSD(T)": 18.4}, {"member": "BCl2(OiPr) (Z = Cl)", "note": "The dimer is bridged by 2 OiPr.", "ωB97M-V": 46.6, "PBE0-D3(BJ)": 39.6, "r²SCAN-D4": 31.8, "ωB97M(2)": 42.4, "CCSD(T)": 44.1}], "agreement": {"margin": 4.0, "all methods": {"on_each_member's_sign": {"agree": 3, "disagree": 0}, "on_each_pair's_order": {"agree": 3, "disagree": 0}}, "PBE0-D3(BJ) against ωB97M-V": {"on_each_member's_sign": {"agree": 3, "disagree": 0}, "on_each_pair's_order": {"agree": 3, "disagree": 0}, "mean_difference": -1.6, "mean_absolute_difference_as_percent_of_the_mean_size": 10.4, "mean_absolute_difference_in_changes_between_members_as_percent_of_their_mean_size": 33.2}, "r²SCAN-D4 against ωB97M-V": {"on_each_member's_sign": {"agree": 3, "disagree": 0}, "on_each_pair's_order": {"agree": 3, "disagree": 0}, "mean_difference": -5.63, "mean_absolute_difference_as_percent_of_the_mean_size": 14.8, "mean_absolute_difference_in_changes_between_members_as_percent_of_their_mean_size": 46.6}, "ωB97M(2) against ωB97M-V": {"on_each_member's_sign": {"agree": 3, "disagree": 0}, "on_each_pair's_order": {"agree": 3, "disagree": 0}, "mean_difference": -3.13, "mean_absolute_difference_as_percent_of_the_mean_size": 8.0, "mean_absolute_difference_in_changes_between_members_as_percent_of_their_mean_size": 5.9}, "CCSD(T) against ωB97M-V": {"on_each_member's_sign": {"agree": 3, "disagree": 0}, "on_each_pair's_order": {"agree": 3, "disagree": 0}, "mean_difference": -1.17, "mean_absolute_difference_as_percent_of_the_mean_size": 3.0, "mean_absolute_difference_in_changes_between_members_as_percent_of_their_mean_size": 7.1}}}]}